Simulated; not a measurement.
{"formula": "Pt2TeS6", "space_group": "P-31m", "property": "relaxed structure and formation energy", "method": {"name": "r²SCAN+rVV10", "program": "dft", "known_error": "On layered crystals in our tests, it missed measured formation enthalpies by 0.08 eV per atom and volumes by 1.9% on average. Its competing phases and elements may have used any of our builds. Put on one zero, their energies agreed within 0.13 meV per atom in nine of ten, but about one magnetic run in fifty ended in another state."}, "notes": ["A learned potential took the relaxation's first steps, and DFT finished it. No distortion of lower symmetry was looked for, except any that an order of spins or orbitals brings, so the crystal may be unstable against one.", "The values with spin–orbit coupling rest on a further run, with no atom moved. All the others leave it out.", "The hull is built from a list of measured and predicted phases of these elements, in the same method. Most of those were relaxed by a learned potential and then loosely by DFT, which in a few left the potential's cell as it was.", "In our tests the cohesive energies of 22 transition metals missed by 0.4 eV per atom on average, and a compound carries its elements' errors in proportion.", "The formation energy is relative to fcc Pt, trigonal Te and orthorhombic S₈.", "Our list of phases has no other structure of this formula, so none was compared."], "caution": "Some of these results are doubtful; see the notes after them.", "values": {"formation_energy_eV_per_atom": -0.198, "energy_above_hull_meV_per_atom": 97, "cohesive_energy_eV_per_atom": 3.89, "band_gap_eV": 0.0, "states_at_fermi_level_per_eV_per_atom": 0.07, "unenhanced_sommerfeld_coefficient_mJ_per_K2_per_mol_of_atoms": 0.18, "density_g_per_cm3": 6.2, "volume_Å3_per_atom": 21.13, "magnetic_order": "none", "formation_energy_with_spin_orbit_eV_per_atom": -0.197, "band_gap_with_spin_orbit_eV": 0.0, "states_at_fermi_level_with_spin_orbit_per_eV_per_atom": 0.06, "dimensions_of_bonding": 2, "is_polar": false, "nearest_neighbours_Å": {"Pt–S": 2.41, "Te–S": 2.63}, "neighbours": {"Pt": "6 S at 2.41 Å [PtS₆ octahedron, angles 84 to 94°]", "Te": "6 S at 2.63 Å [TeS₆ octahedron, angles 84 to 96°]", "S": "2 Pt at 2.41 Å and 1 Te at 2.63 Å"}, "shortest_distances_of_other_pairs_Å": {"Pt–Pt": 3.59}, "lowest_mixture_of_other_formulas": [{"formula": "PtS2", "space_group": "P-3m1", "share_of_atoms": 0.667, "formation_energy_eV_per_atom": -0.444, "structure_is_from": "the Materials Project"}, {"formula": "S", "share_of_atoms": 0.222}, {"formula": "Te", "share_of_atoms": 0.111}], "energy_above_that_mixture_meV_per_atom": 97}, "structure": {"cell": {"a": 6.214, "c": 5.688}, "sites": [["Pt", "2c", "1/3", "2/3", 0], ["Te", "1a", 0, 0, 0], ["S", "6k", 0.362, 0, 0.2398]], "relaxed_in": "r²SCAN+rVV10", "before_relaxation": {"source": "a calculated one from the Alexandria database", "space_group": "P-31m", "cell": {"a": 6.285, "c": 6.318}, "sites": [["Pt", "2c", "1/3", "2/3", 0], ["Te", "1a", 0, 0, 0], ["S", "6k", 0.3634, 0, 0.2151]]}}, "notes_on_the_results": {"notes": ["The states at the Fermi level are averaged over about 0.1 eV. Its bands overlap so little that this average may be what gives it most of them, so they and the Sommerfeld coefficient are only rough.", "Through its 6 S, Pt shares edges with 3 Pt and 3 Te. Through its 6 S, Te shares edges with 6 Pt.", "The strongest bonds, judged by their lengths, form layers, and the shortest contact between those is S–S at 3.42 Å.", "No lower state came from starting with parallel spins.", "It has no gap, as the valence and conduction bands overlap, by at least 0.18 eV.", "With spin–orbit coupling it has no gap, as the valence and conduction bands overlap by at least 0.25 eV. Without it there is none, as they overlap by at least 0.18 eV. The two overlaps come from different k-points, so a change in them needn't all be the coupling's.", "Its bands, in r²SCAN+rVV10, touch or overlap only slightly, and that functional can close a real gap."]}, "run_times": {"relaxation_and_ground_state": ["The learned potential PET-MAD, first guess at the structure, which DFT may not use (9 atoms): 15 s on 4 vCPUs (AMD EPYC).", "r²SCAN+rVV10 single point, 4 runs (9 atoms): from 10 s (4×4×4 k-mesh, spin-polarised) to 15 s (6×6×6 k-mesh, spin-polarised, light settings) on 4 vCPUs (AMD EPYC), summing to 49 s.", "r²SCAN+rVV10 relaxation (9 atoms, 96 k-points, 8 steps): 21 s on 4 vCPUs (AMD EPYC).", "r²SCAN+rVV10 relaxation, 2 runs (9 atoms): 9 s (252 k-points, 5 steps) and 10 s (576 k-points, 2 steps) on 16 vCPUs (AMD EPYC).", "r²SCAN+rVV10 single point with band energies, 2 runs (9 atoms, 7×7×7 k-mesh): 7 s (bands at 138 k-points) and 15 s (bands at 537 k-points) on 16 vCPUs (AMD EPYC).", "r²SCAN+rVV10 single point with band energies (9 atoms, 7×7×7 k-mesh, bands at 6 k-points): 11 s on 4 vCPUs (AMD EPYC).", "r²SCAN+rVV10 single point with density of states (9 atoms, 5×5×5 k-mesh, 10×10×10 k-mesh for the density of states): 7 s on 16 vCPUs (AMD EPYC).", "r²SCAN+rVV10+SOC single point with density of states (9 atoms, 5×5×5 k-mesh, 10×10×10 k-mesh for the density of states): 20 s on 16 vCPUs (AMD EPYC).", "r²SCAN+rVV10+SOC single point with band energies (9 atoms, 5×5×5 k-mesh, bands at 10 k-points): 7 s on 16 vCPUs (AMD EPYC).", "Together these used 26 vCPU-minutes."]}}